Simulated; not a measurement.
{"formula": "Mg(H2PO4)2·4H2O", "space_group": "P-1", "property": "Seebeck coefficient against doping and temperature", "of": {"carriers": "electrons"}, "method": {"name": "Boltzmann equation at a constant relaxation time, on r²SCAN's bands with spin–orbit coupling and without rVV10", "program": "The DFT code and BoltzTraP2 26.3.1", "known_error": "In our only tests with gaps over 1 eV in r²SCAN, on three oxides and TiCoSb, whose gaps reach 2.2 eV, it fell short of all 14 measured coefficients, typically by a third. Our checks add no k-points between the lines that a note describes, so a value can occasionally be off by several times what they show, above all where many bands cross near an edge, as in a supercell."}, "notes": ["Each mass is that of one parabolic band with as many electrons and the same conductivity or Seebeck coefficient.", "The values without an axis are for grains of all orientations side by side. In so low a symmetry the axes are the conductivity's principal ones, which are found anew at each doping and temperature.", "While one sign of carrier conducts, the coefficient depends on how the relaxation time changes with energy, and not on its length. The second set of values has scattering in proportion to the density of states, which in doped crystals missed measurements by more, nearly always falling short, and sometimes had the wrong sign.", "The highest power factor is sought among the dopings of 10¹⁷ to 10²¹ per cm³ that give the coefficient the carriers' own sign, and leave the Fermi level within 0.5 eV of the gap.", "Doping only moves the Fermi level in the static crystal's bands, which is crude at 10²¹ per cm³. Phonon drag and polarons are left out, and whether the crystal can be so doped or so heated isn't calculated.", "The remaining notes are on the crystal's structure and ground state.", "The gap in r²SCAN+rVV10 is typically 20 to 30% too narrow, by our tests."], "caution": "Some of these results are doubtful; see the notes after them.", "values": {"net_doping_per_cm3": [1e+18, 1e+19, 1e+20, 1e+21], "seebeck_coefficient_microvolt_per_K": {"300 K": [-406, -215, -69, null], "600 K": [-496, -300, -125, null], "900 K": [-549, -352, -168, null]}, "seebeck_coefficient_with_scattering_by_density_of_states_microvolt_per_K": {"300 K": [-362, -175, -46, null], "600 K": [-450, -256, -90, null], "900 K": [-502, -305, -127, null]}, "seebeck_coefficient_by_axis_microvolt_per_K": {"best conducting": {"300 K": [-406, -215, -70, null], "600 K": [-496, -300, -126, null], "900 K": [-549, -352, -168, null]}, "second": {"300 K": [-406, -215, -69, null], "600 K": [-496, -300, -125, null], "900 K": [-549, -352, -168, null]}, "third": {"300 K": [-406, -215, -69, null], "600 K": [-496, -300, -125, null], "900 K": [-549, -352, -167, null]}}, "conductivity_over_relaxation_time_1e18_per_ohm_m_s": {"300 K": [0.055, 0.55, 5.3, null], "600 K": [0.054, 0.54, 5.3, null], "900 K": [0.053, 0.53, 5.2, null]}, "conductivity_over_relaxation_time_by_axis_1e18_per_ohm_m_s": {"best conducting": {"300 K": [0.056, 0.55, 5.4, null], "600 K": [0.054, 0.54, 5.3, null], "900 K": [0.053, 0.53, 5.2, null]}, "second": {"300 K": [0.055, 0.55, 5.4, null], "600 K": [0.054, 0.54, 5.3, null], "900 K": [0.053, 0.53, 5.2, null]}, "third": {"300 K": [0.054, 0.54, 5.3, null], "600 K": [0.053, 0.53, 5.2, null], "900 K": [0.052, 0.52, 5.1, null]}}, "fermi_level_above_the_conduction_band_bottom_eV": {"300 K": [-0.06, 0.01, 0.15, null], "600 K": [-0.17, -0.04, 0.13, null], "900 K": [-0.3, -0.12, 0.11, null]}, "conductivity_mass_in_electron_masses": {"300 K": [0.51, 0.51, 0.53, null], "600 K": [0.52, 0.52, 0.53, null], "900 K": [0.53, 0.53, 0.54, null]}, "seebeck_mass_in_electron_masses": {"300 K": [0.51, 0.51, 0.51, null], "600 K": [0.51, 0.51, 0.51, null], "900 K": [0.51, 0.51, 0.52, null]}, "highest_power_factor_over_relaxation_time_1e10_W_per_m_K2_s": {"300 K": 3.0, "600 K": 8.3, "900 K": 15}, "doping_at_that_power_factor_per_cm3": {"300 K": 3e+19, "600 K": 9e+19, "900 K": 2e+20}, "seebeck_coefficient_at_that_power_factor_microvolt_per_K": {"300 K": -134, "600 K": -133, "900 K": -133}, "gap_of_these_bands_eV": 6.37}, "structure": {"cell": {"a": 7.491, "b": 7.688, "c": 9.025, "alpha": 67.37, "beta": 85.49, "gamma": 73.72}, "sites": [["Mg", "2i", 0.1446, 0.2314, 0.2952], ["H", "2i", 0.0058, 0.3273, 0.7962], ["H", "2i", 0.1783, 0.7369, 0.8727], ["H", "2i", 0.172, 0.6287, 0.5089], ["H", "2i", 0.2128, 0.8705, 0.0955], ["H", "2i", 0.3227, -0.0072, 0.8537], ["H", "2i", 0.3017, 0.0424, 0.0686], ["H", "2i", 0.3228, 0.4434, 0.3853], ["H", "2i", 0.3369, 0.8287, 0.4341], ["H", "2i", 0.3612, 0.5018, 0.5997], ["H", "2i", 0.4059, 0.4265, 0.2265], ["H", "2i", 0.4734, 0.9604, 0.3763], ["H", "2i", 0.5126, 0.2561, 0.8683], ["P", "2i", 0.0893, 0.0988, 0.6884], ["P", "2i", 0.2397, 0.4345, 0.9152], ["O", "2i", 0.026, 0.7931, 0.2019], ["O", "2i", 0.0368, 0.9083, 0.7403], ["O", "2i", 0.0562, 0.2297, 0.5145], ["O", "2i", 0.0652, 0.5016, 0.8109], ["O", "2i", 0.2537, 0.2616, 0.0716], ["O", "2i", 0.2634, 0.6126, 0.9491], ["O", "2i", 0.3009, 0.0554, 0.7342], ["O", "2i", 0.3061, 0.5857, 0.4928], ["O", "2i", 0.3213, 0.9189, 0.0497], ["O", "2i", 0.3362, 0.3666, 0.317], ["O", "2i", 0.3434, 0.9644, 0.3965], ["O", "2i", 0.4107, 0.3799, 0.8115]], "relaxed_in": "r²SCAN+rVV10", "starting_structure": "a measured one from the Crystallography Open Database"}, "ground_state": {"method": "r²SCAN+rVV10", "program": "dft", "energy_above_hull_meV_per_atom": 0, "magnetic_order": "none"}, "notes_on_the_results": {"notes": ["The bands have a gap of 6.37 eV, against a gap of 6.37 eV without spin–orbit coupling.", "Within 0.3 eV of their bottom, the conduction bands have minima at Γ (one valley).", "The sums count the calculated bands' states within 1.2 eV of the band edges, with BoltzTraP2's limit on the Fermi function's argument (fd._FD_XMAX) set to 60. For the second set, our script finds the mean squared velocity at each energy in bins of 0.005 meV, on up to eight randomly shifted k-meshes.", "BoltzTraP2 interpolated the bands from 489 k-points that symmetry leaves distinct, and misses further points near the edges by about 1 meV. The crystal's lattice planes lie up to 8.3 Å apart, so each k-point near a band edge was put on a line of 16 across the zone, at right angles to those planes. As a check, the sums were repeated with lines of half as many, and with a Fourier series that is smoother from one line to the next, each time with other random shifts. That changes the given tables of Seebeck coefficients and conductivities by 1% or less, with a coefficient's size taken as at least 86 μV/K and at most 500.", "A null Seebeck coefficient at one doping is where the Fermi level would lie over 0.5 eV beyond the gap, which wasn't calculated.", "The remaining notes are on the crystal's structure and ground state.", "Its volume ends 5% smaller than in the measured structure from which it began. The calculation leaves out thermal and zero-point expansion."]}, "run_times": {"this_property": ["r²SCAN single point, 2 runs (54 atoms): 11 s (3×3×3 k-mesh) and 24 s (100 k-points) on 16 vCPUs (AMD EPYC).", "r²SCAN single point with band energies, 2 runs (54 atoms, 3×3×3 k-mesh): 20 s (bands at 30 k-points) and 24 s (bands at 107 k-points) on 16 vCPUs (AMD EPYC).", "r²SCAN+SOC single point with band energies, 3 runs (54 atoms, 3×3×3 k-mesh): from 23 s (bands at 7 k-points) to 4.7 min (bands at 102 k-points) on 16 vCPUs (Intel Xeon), summing to 7.2 min.", "r²SCAN+SOC single point with band energies, 2 runs (54 atoms, 3×3×3 k-mesh): 3.4 min (bands at 187 k-points) and 6.0 min (bands at 188 k-points) on 16 vCPUs (Intel Xeon).", "BoltzTraP2, band interpolation and Boltzmann transport, 3 runs (54 atoms, 20 bands): from 29 s (273 irreducible k-points) to 31 s (489 irreducible k-points) on 4 vCPUs (Intel Xeon), summing to 90 s.", "BoltzTraP2, band interpolation and search for valleys (54 atoms, 20 bands, 120 irreducible k-points): 3 s on 4 vCPUs (AMD EPYC).", "Together these used 4.9 vCPU-hours."]}}